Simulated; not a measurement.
{"formula": "Na2CrSb2S6", "space_group": "C2/m", "property": "Bader charges", "method": {"name": "r²SCAN, with Bader's analysis of the density", "program": "our DFT code", "known_error": "In our tests on over 100 crystals, our DFT code's and VASP's mean charges of an element differed by 0.01 e in the median, and by about 0.3 e at most, in perchlorates, where our DFT code's match a calculation with all the electrons."}, "notes": ["A Bader charge is not an oxidation state: in a salt it's usually smaller, and in an alloy it also counts how the atoms share the space.", "Our own script averages the atoms' charges, and gives any maximum of the density on a bond between two like atoms of a non-metal or metalloid to those atoms.", "Electrons between the atoms, as in an electride, count as an atom's unless the density has a maximum there.", "The values leave out spin–orbit coupling.", "The remaining notes are on the crystal's structure and ground state.", "Without a U, r²SCAN can turn an insulating sulfide or selenide with moments into a metal, as r²SCAN did GaV₄S₈ in our tests, though most such metals had no gap in HSE06 either.", "r²SCAN can give a metal moments that are too large, or that the real one lacks, and can choose the wrong order."], "caution": "The crystal's structure or ground state is in some doubt; see the notes after the results.", "values": {"mean_charges_e": {"Na": 0.86, "Cr": 1.43, "Sb": 1.37, "S": -0.98}, "mean_basin_volumes_Å3": {"Na": 9.6, "Cr": 9.8, "Sb": 18.7, "S": 29.8}}, "structure": {"cell": {"a": 6.62, "b": 11.078, "c": 7.107, "beta": 108.76}, "sites": [["Na", "4g", 0, 0.1754, 0], ["Cr", "2c", 0, 0, 0.5], ["Sb", "4h", 0, 0.3325, 0.5], ["S", "4i", 0.2191, 0, 0.286], ["S", "8j", 0.2255, 0.1546, 0.7126]], "relaxed_in": "r²SCAN", "starting_structure": "a calculated one from the Alexandria database"}, "ground_state": {"method": "r²SCAN", "program": "our DFT code", "energy_above_hull_meV_per_atom": 58, "magnetic_order": "ferromagnetic", "kind_of_order_is_decided_in_this_method": false}, "notes_on_the_results": {"notes": ["The remaining notes are on the crystal's structure and ground state.", "The magnetic order is undecided, since the lowest states are too close to rank with confidence.", "The ground state's Fermi level lies about 0.5 eV below a gap of about 0.6 eV, with 1 hole between them for every 11 atoms."]}, "run_times": {"this_property": ["Our DFT code, r²SCAN single point with Bader charges (11 atoms, 384 k-points, spin-polarised): 64 s on 16 vCPUs (Intel Xeon)."]}}